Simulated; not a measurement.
{"formula": "Ba2Pt4Ge3Sb", "space_group": "P-4m2", "property": "plasma frequency and Fermi velocity", "method": {"name": "r²SCAN", "program": "The DFT code and BoltzTraP2 26.3.1", "known_error": "In our tests on 28 metals, its plasma frequencies missed the measured ones by 13% in the median and were mostly too high, most of all in the magnets Fe and FeSn, at 1.7 and 2.6 times the measured."}, "notes": ["BoltzTraP2 interpolated the bands from 252 irreducible k-points. The sums over the Fermi surface are at 300 K, without spin–orbit coupling. The plasma frequency is Drude's, unscreened. All electrons are taken to have one mean free path λ, which isn't calculated. Correlations that make electrons heavier are left out."], "values": {"plasma_frequency_eV": 4.08, "rms_fermi_velocity_1e5_m_per_s": 5.28, "resistivity_times_mean_free_path_1e-16_ohm_m2": 17.0, "lowest_plasma_frequency_eV": 2.26, "highest_plasma_frequency_eV": 4.73, "resistivity_times_mean_free_path_along_best_axis_1e-16_ohm_m2": 12.4, "resistivity_times_mean_free_path_along_worst_axis_1e-16_ohm_m2": 70.0}, "structure": {"cell": {"a": 4.64, "c": 10.106}, "sites": [["Ba", "2g", 0, 0.5, 0.2476], ["Pt", "1a", 0, 0, 0], ["Pt", "1b", 0.5, 0.5, 0], ["Pt", "2g", 0, 0.5, 0.6297], ["Ge", "1c", 0.5, 0.5, 0.5], ["Ge", "2g", 0, 0.5, 0.8871], ["Sb", "1d", 0, 0, 0.5]], "relaxed_in": "r²SCAN", "starting_structure": "a calculated one from the Alexandria database"}, "ground_state": {"method": "r²SCAN", "program": "dft", "energy_above_hull_meV_per_atom": 52, "magnetic_order": "none"}, "notes_on_the_results": {"notes": ["The plasma frequency is 4.73 eV in the ab plane and 2.26 along c, with a root mean square of 4.08. On their own k-mesh, these sums have 0.50 states per eV and atom at the Fermi level.", "The resistivity times λ is 12.4 × 10⁻¹⁶ Ω m² in the ab plane and 70.0 along c, with a harmonic mean of 17.0."]}, "run_times": {"this_property": ["r²SCAN single point with band energies (10 atoms, 196 k-points, bands at 50 k-points): 38 s on 4 vCPUs (AMD EPYC).", "r²SCAN single point with band energies, 4 runs (10 atoms, 196 k-points): from 17 s (bands at 105 k-points) to 47 s (bands at 320 k-points) on 16 vCPUs (AMD EPYC), summing to 2.1 min.", "BoltzTraP2, band interpolation and Boltzmann transport, 3 runs (10 atoms): from 4 s (6 bands, 50 irreducible k-points) to 6 s (7 bands, 252 irreducible k-points) on 4 vCPUs (AMD EPYC), summing to 15 s.", "Together these used 37 vCPU-minutes."]}}